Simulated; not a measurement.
{"formula": "Ni7(PO4)6", "space_group": "C2/m", "property": "orbital make-up of the electronic states", "method": {"name": "r²SCAN+U (U = 2.4 eV on Ni), with Löwdin's projections of the states", "program": "our DFT code", "known_error": "In our tests on eleven compounds of Cr to Ni, VASP's U, which acts on other orbitals than our DFT code's, gave the d states 1 to 9 points more of the valence edge, in one made the lowest empty state another band's, and moved the d states' centre up by up to 0.4 eV and the anion's p down by up to 0.6 in the five where those were compared, while another choice of orbitals often changes a share by 10 to 60% of itself."}, "notes": ["Our DFT code projects the states on free atoms' orbitals, made orthogonal by Löwdin's method, and our own script averages over energy, so counts and shares are approximate.", "A shell's centre is the mean energy of the middle 80% of its filled states, over all its element's atoms, and its marks are the means around their 10% and 90% points. Its count includes its share of the bonds, so a formally empty shell has one too.", "What a shell has below the lowest energy that is counted, as in the 2s bands of N, O and F, is left out, so its count can be short.", "Energies are from the valence-band top, and states are counted down to −12 eV. A shell may have gaps between its marks, so its centre is a mean and needn't be a level. Weight in a distant band can pull a mark far out, and the centre too.", "The U lowers the filled states of the shell that it acts on and raises the empty ones, so these figures depend on its size.", "The shares of the highest filled and the lowest empty state are means over any states that are degenerate with them. Those within 0.3 eV can differ, since a flatter band nearby can outweigh that state.", "The rest of the states lies in shells that aren't named, such as most elements' outer s, or in no orbital, as between the atoms. Most metals' empty p shells aren't projected on, so their neighbours' counts and shares take in part of that weight.", "The remaining notes are on the crystal's structure and ground state.", "In our tests on oxides of divalent Mn or Ni, the gap in r²SCAN with a U was mostly too narrow, by up to 1.8 eV.", "r²SCAN+U can choose the wrong magnetic order, or give one to a crystal that really has none."], "caution": "The crystal's structure or ground state is in some doubt; see the notes after the results.", "values": {"filled_shells": {"Ni 3d": {"electrons_per_atom": 8.1, "centre_eV": -2.98, "lower_mark_eV": -5.7, "upper_mark_eV": -1.1}, "P 3p": {"electrons_per_atom": 1.0, "centre_eV": -5.43, "lower_mark_eV": -6.9, "upper_mark_eV": -2.1}, "O 2p": {"electrons_per_atom": 5.0, "centre_eV": -3.42, "lower_mark_eV": -6.9, "upper_mark_eV": -0.7}}, "shares_within_0.3_eV_of_the_valence_band_top_percent": {"O 2p": 79, "Ni 3d": 19, "the rest": 2}, "shares_within_0.3_eV_of_the_conduction_band_bottom_percent": {"O 2p": 69, "Ni 3d": 27, "P 3p": 1, "the rest": 3}, "shares_of_the_highest_filled_state_percent": {"O 2p": 81, "Ni 3d": 17, "the rest": 1}, "shares_of_the_lowest_empty_state_percent": {"O 2p": 73, "Ni 3d": 24, "the rest": 3}}, "structure": {"cell": {"a": 10.421, "b": 13.744, "c": 6.516, "beta": 103.44}, "sites": [["Ni", "2a", 0, 0, 0], ["Ni", "4g", 0, 0.3817, 0], ["Ni", "8j", 0.1664, 0.1926, 0.8162], ["P", "4i", 0.2991, 0, 0.0156], ["P", "8j", 0.091, 0.1956, 0.2831], ["O", "4i", 0.1872, 0, 0.124], ["O", "4i", 0.4393, 0, 0.1608], ["O", "8j", 0.0113, 0.1111, 0.7977], ["O", "8j", 0.0136, 0.2813, 0.7705], ["O", "8j", 0.1563, 0.182, 0.5085], ["O", "8j", 0.1908, 0.2088, 0.1433], ["O", "8j", 0.1981, 0.4065, 0.121]], "relaxed_in": "r²SCAN+U (U = 2.4 eV on Ni)", "starting_structure": "a calculated one from the Materials Project"}, "ground_state": {"method": "r²SCAN+U", "program": "our DFT code", "energy_above_hull_meV_per_atom": 94, "magnetic_order": "antiferromagnetic", "kind_of_order_is_decided_in_this_method": false}, "notes_on_the_results": {"notes": ["The remaining notes are on the crystal's structure and ground state.", "The magnetic order is undecided, since the lowest states are too close to rank with confidence.", "The electrons with a U may settle in several states, and this is the lowest that a search found in this cell."]}, "run_times": {"this_property": ["Our DFT code, r²SCAN+U single point with density of states (74 atoms, 75 k-points, 245-point k-mesh for the density of states, spin-polarised): 20 min on 16 vCPUs (Intel Xeon)."]}}